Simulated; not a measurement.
{"formula": "Bi4In9Ga3S24", "space_group": "Pm", "property": "spin–orbit splittings at the band edges", "method": {"name": "r²SCAN with spin–orbit coupling", "program": "dft", "known_error": "In our tests on 11 semiconductors with no atom heavier than tellurium, r²SCAN's split-off energies were typically 5% under the measured ones (in Carrier and Wei, arXiv:cond-mat/0403409), while its gaps are usually too narrow, and its spin splittings have had only one test against measurement (Sakano et al., arXiv:1205.3005)."}, "notes": ["The bands, and so the gap, were made self-consistent with spin–orbit coupling, with no atom moved.", "Coordinates of k are in the reciprocal axes of the conventional cell.", "The remaining notes are on the crystal's structure and ground state.", "Without spin–orbit coupling, the gap in r²SCAN+rVV10 of a compound of Pb, Bi or Po can be far wider than the real one, as it is in PbTe and Bi₂Te₃.", "With spin–orbit coupling a gap in r²SCAN+rVV10 is usually too narrow, so it needn't be nearer the real one than the gap without."], "caution": "The crystal's structure or ground state is in some doubt; see the notes after the results.", "structure": {"cell": {"a": 12.345, "b": 3.821, "c": 20.075, "beta": 96.37}, "sites": [["Bi", "1a", 0, 0, 0], ["Bi", "1a", 0.5055, 0, 0.4981], ["Bi", "1b", 0.19, 0.5, 0.4059], ["Bi", "1b", 0.6837, 0.5, 0.9066], ["In", "1a", 0.1959, 0, 0.5736], ["In", "1a", 0.2139, 0, 0.1772], ["In", "1a", 0.2768, 0, 0.7919], ["In", "1a", 0.6892, 0, 0.074], ["In", "1a", 0.7188, 0, 0.6741], ["In", "1b", 0.4852, 0.5, 0.7256], ["In", "1b", 0.5025, 0.5, 0.3315], ["In", "1b", 0.9775, 0.5, 0.2276], ["In", "1b", 0.9936, 0.5, 0.8331], ["Ga", "1a", 0.7731, 0, 0.2853], ["Ga", "1b", 0.4179, 0.5, 0.1193], ["Ga", "1b", 0.9257, 0.5, 0.6195], ["S", "1a", 0.0764, 0, 0.459], ["S", "1a", 0.0806, 0, 0.7744], ["S", "1a", 0.1045, 0, 0.28], ["S", "1a", 0.3338, 0, 0.0719], ["S", "1a", 0.3509, 0, 0.6789], ["S", "1a", 0.3803, 0, 0.381], ["S", "1a", 0.5708, 0, 0.9598], ["S", "1a", 0.5903, 0, 0.2731], ["S", "1a", 0.6117, 0, 0.7779], ["S", "1a", 0.843, 0, 0.5712], ["S", "1a", 0.8417, 0, 0.1814], ["S", "1a", 0.8733, 0, 0.8833], ["S", "1b", 0.0864, 0.5, 0.1245], ["S", "1b", 0.1087, 0.5, 0.633], ["S", "1b", 0.1142, 0.5, 0.9469], ["S", "1b", 0.3159, 0.5, 0.522], ["S", "1b", 0.3494, 0.5, 0.2231], ["S", "1b", 0.3825, 0.5, 0.8399], ["S", "1b", 0.5923, 0.5, 0.6216], ["S", "1b", 0.6007, 0.5, 0.1318], ["S", "1b", 0.6205, 0.5, 0.4459], ["S", "1b", 0.8105, 0.5, 0.0232], ["S", "1b", 0.8514, 0.5, 0.7216], ["S", "1b", 0.8573, 0.5, 0.3325]], "relaxed_in": "r²SCAN+rVV10", "starting_structure": "a calculated one from the Materials Project"}, "values": {"r²SCAN_gap_without_the_coupling_eV": 2.21, "r²SCAN_gap_with_the_coupling_eV": 1.9, "valence_top_at": "near k = (0.33, 0.23, 0.28)", "conduction_bottom_at": "Γ", "valence_spin_splitting_meV": 1, "conduction_spin_splitting_meV": 0, "conduction_spin_splitting_coefficient_α_eV_Å": "under 0.05"}, "ground_state": {"method": "r²SCAN+rVV10", "program": "dft", "energy_above_hull_meV_per_atom": 2, "magnetic_order": "none"}, "notes_on_the_results": {"notes": ["Without the coupling, neither edge is a threefold level that lies clear of the other bands, so no split-off energy is given.", "Spins at the valence edge: the band's two branches lie within 1 meV of each other. The edge is a valley away from the k-points at which time reversal makes them meet, so it has no linear coefficient.", "Spins at the conduction edge: the band's two branches lie within 1 meV of each other. Near Γ they have no splitting that is linear in k, or one with a coefficient under 0.05 eV Å. The fit gives about 0.049, which is too small to be resolved here.", "The remaining notes are on the crystal's structure and ground state.", "The ground state's band edges weren't searched for again with spin–orbit coupling, so its gap with that may be too wide."]}, "run_times": {"this_property": ["r²SCAN single point (40 atoms, 10 k-points): 37 s on 4 vCPUs (AMD EPYC).", "r²SCAN single point (40 atoms, 42 k-points): 26 s on 16 vCPUs (AMD EPYC).", "r²SCAN single point with band energies, 3 runs (40 atoms, 10 k-points): from 45 s (bands at 42 k-points) to 49 s (bands at 48 k-points) on 16 vCPUs (AMD EPYC), summing to 2.3 min.", "r²SCAN+SOC single point with band energies (40 atoms, 10 k-points, with a search for the band edges over many further k-points): 6.1 min on 16 vCPUs (AMD EPYC).", "Together these used 2.4 vCPU-hours."]}}